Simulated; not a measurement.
{"formula": "ZrTi2Ni3PdAs4", "space_group": "Pm", "property": "band gap", "method": {"name": "HSE06, without phonons or spin–orbit coupling", "program": "dft", "known_error": "In our tests HSE06 closed several narrow gaps, of up to 0.3 eV, and an optical one of 0.75 eV. A zero can also be false where the real crystal has a lower symmetry."}, "values": {"band_gap_eV": 0.0}, "structure": {"cell": {"a": 6.327, "b": 3.746, "c": 7.279, "beta": 90.7}, "sites": [["Zr", "1a", 0, 0, 0], ["Ti", "1a", 0.4994, 0, 0.1425], ["Ti", "1b", 0.5583, 0.5, 0.5029], ["Ni", "1a", 0.8852, 0, 0.3757], ["Ni", "1b", 0.1699, 0.5, 0.2682], ["Ni", "1b", 0.6772, 0.5, 0.88], ["Pd", "1a", 0.4058, 0, 0.755], ["As", "1a", 0.2657, 0, 0.437], ["As", "1a", 0.7992, 0, 0.6838], ["As", "1b", 0.2964, 0.5, 0.9594], ["As", "1b", 0.7829, 0.5, 0.2023]], "relaxed_in": "r²SCAN", "starting_structure": "a calculated one from the Open Quantum Materials Database"}, "ground_state": {"method": "r²SCAN", "program": "dft", "energy_above_hull_meV_per_atom": 49, "band_gap_eV": 0.0, "magnetic_order": "none"}, "notes_on_the_results": {"notes": ["The valence and conduction bands overlap, by at least 0.62 eV."]}, "run_times": {"this_property": ["HSE06 single point with band energies (11 atoms, 105 k-points, bands at 16 k-points): 92 s on 16 vCPUs (Intel Xeon)."]}}